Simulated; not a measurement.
{"formula": "Sn2SeS3", "space_group": "Pmn2_1", "property": "orbital make-up of the electronic states", "method": {"name": "r²SCAN+rVV10, with Löwdin's projections of the states", "program": "our DFT code", "known_error": "In our tests on 61 crystals, our DFT code and VASP agreed within 0.05 eV on a centre and 1 point on a share nine times in ten, but another choice of orbitals often changes a share by 10 to 60% of itself, and typically moves a centre by 0.1 eV, or by 0.3 for an early metal's d and 0.7 for a metal's p."}, "notes": ["Our DFT code projects the states on free atoms' orbitals, made orthogonal by Löwdin's method, and our own script averages over energy, so counts and shares are approximate.", "A shell's centre is the mean energy of the middle 80% of its filled states, over all its element's atoms, and its marks are the means around their 10% and 90% points. Its count includes its share of the bonds, so a formally empty shell has one too.", "Energies are from the valence-band top, and states are counted down to −17 eV. A shell may have gaps between its marks, so its centre is a mean and needn't be a level. Weight in a distant band can pull a mark far out, and the centre too.", "The shares of the highest filled and the lowest empty state are means over any states that are degenerate with them. Those within 0.3 eV can differ, since a flatter band nearby can outweigh that state.", "The rest of the states lies in shells that aren't named, such as most elements' outer s, or in no orbital, as between the atoms.", "These states are calculated without spin–orbit coupling, which would split Se 4p and Sn 5p.", "The remaining notes are on the crystal's structure and ground state.", "The gap in r²SCAN+rVV10 is typically 20 to 30% too narrow, by our tests."], "structure": {"cell": {"a": 3.703, "b": 6.406, "c": 12.147}, "sites": [["Sn", "2a", 0, 0.0821, 0], ["Sn", "2a", 0, 0.4149, 0.4991], ["Se", "2a", 0, 0.4177, 0.1318], ["S", "2a", 0, 0.0842, 0.6188], ["S", "2a", 0, 0.7508, 0.8792], ["S", "2a", 0, 0.7502, 0.3798]], "relaxed_in": "r²SCAN+rVV10", "starting_structure": "a calculated one from the Open Quantum Materials Database"}, "values": {"filled_shells": {"Sn 5s": {"electrons_per_atom": 1.2, "centre_eV": -7.63, "lower_mark_eV": -13.6, "upper_mark_eV": -5.3}, "Sn 5p": {"electrons_per_atom": 2.0, "centre_eV": null, "lower_mark_eV": null, "upper_mark_eV": -1.9}, "Se 4p": {"electrons_per_atom": 4.4, "centre_eV": -1.84, "lower_mark_eV": -5.2, "upper_mark_eV": -0.3}, "S 3p": {"electrons_per_atom": 4.5, "centre_eV": -2.17, "lower_mark_eV": -5.4, "upper_mark_eV": -0.5}}, "shares_within_0.3_eV_of_the_valence_band_top_percent": {"S 3p": 50, "Se 4p": 46, "Sn 5p": 2, "the rest": 2}, "shares_within_0.3_eV_of_the_conduction_band_bottom_percent": {"S 3p": 37, "Sn 5s": 37, "Se 4p": 15, "Sn 5p": 2, "the rest": 8}, "shares_of_the_highest_filled_state_percent": {"Se 4p": 65, "S 3p": 32, "Sn 5p": 1, "the rest": 2}, "shares_of_the_lowest_empty_state_percent": {"Sn 5s": 38, "S 3p": 36, "Se 4p": 16, "Sn 5p": 2, "the rest": 9}}, "ground_state": {"method": "r²SCAN+rVV10", "program": "our DFT code", "energy_above_hull_meV_per_atom": 7, "magnetic_order": "none"}, "notes_on_the_results": {"notes": ["Part of Sn 5p lies far down, among the s bands, which pull its lower mark down to −12.9 eV, and can pull its centre too, which comes out at −5.61 eV, so neither is given as a value."]}, "run_times": {"this_property": ["Our DFT code, r²SCAN+rVV10 single point with density of states (12 atoms, 84 k-points, 675-point k-mesh for the density of states): 39 s on 16 vCPUs (AMD EPYC)."]}}